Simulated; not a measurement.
{"formula": "Cs4CaPb3F12", "space_group": "Im-3m", "property": "orbital make-up of the electronic states", "method": {"name": "r²SCAN, with Löwdin's projections of the states", "program": "our DFT code", "known_error": "In our tests on 61 crystals, our DFT code and VASP agreed within 0.05 eV on a centre and 1 point on a share nine times in ten, but another choice of orbitals often changes a share by 10 to 60% of itself, and typically moves a centre by 0.1 eV, or by 0.3 for an early metal's d and 0.7 for a metal's p."}, "notes": ["Our DFT code projects the states on free atoms' orbitals, made orthogonal by Löwdin's method, and our own script averages over energy, so counts and shares are approximate.", "A shell's centre is the mean energy of the middle 80% of its filled states, over all its element's atoms, and its marks are the means around their 10% and 90% points. Its count includes its share of the bonds, so a formally empty shell has one too.", "What a shell has below the lowest energy that is counted, as in the 2s bands of N, O and F, is left out, so its count can be short.", "Energies are from the valence-band top, and states are counted down to −12 eV, or −17 for Cs 5p and Pb 6s. A shell may have gaps between its marks, so its centre is a mean and needn't be a level. Weight in a distant band can pull a mark far out, and the centre too.", "The shares of the highest filled and the lowest empty state are means over any states that are degenerate with them. Those within 0.3 eV can differ, since a flatter band nearby can outweigh that state.", "The rest of the states lies in shells that aren't named, such as most elements' outer s, or in no orbital, as between the atoms. Most metals' empty p shells aren't projected on, so their neighbours' counts and shares take in part of that weight.", "The empty d shell of Ca is projected on for the shares, and not for the counts.", "The empty d shell of Cs isn't projected on, so the other atoms' shares take in part of that weight.", "The d shell of Ca is wide enough to take in part of the neighbours' states, so its weight in the filled states can be too high.", "These states are calculated without spin–orbit coupling, which would split Cs 5p and Pb 6p.", "The remaining notes are on the crystal's structure and ground state.", "Without spin–orbit coupling, the gap in r²SCAN of a halide of Tl or Pb is typically about 10% too narrow.", "With spin–orbit coupling a gap in r²SCAN is usually too narrow, so it needn't be nearer the real one than the gap without."], "values": {"filled_shells": {"Cs 5p": {"electrons_per_atom": 5.9, "centre_eV": -7.61, "lower_mark_eV": -7.8, "upper_mark_eV": -7.2}, "Pb 6s": {"electrons_per_atom": 1.9, "centre_eV": -5.36, "lower_mark_eV": -8.1, "upper_mark_eV": -0.7}, "Pb 6p": {"electrons_per_atom": 0.7, "centre_eV": -4.53, "lower_mark_eV": -6.8, "upper_mark_eV": -2.9}, "F 2p": {"electrons_per_atom": 5.7, "centre_eV": -3.51, "lower_mark_eV": -4.8, "upper_mark_eV": -2.8}}, "shares_within_0.3_eV_of_the_valence_band_top_percent": {"F 2p": 56, "Pb 6s": 39, "Pb 6p": 2, "the rest": 3}, "shares_within_0.3_eV_of_the_conduction_band_bottom_percent": {"Pb 6p": 76, "F 2p": 4, "the rest": 19}, "shares_of_the_highest_filled_state_percent": {"F 2p": 57, "Pb 6s": 40, "the rest": 3}, "shares_of_the_lowest_empty_state_percent": {"Pb 6p": 76, "F 2p": 4, "the rest": 20}}, "structure": {"cell": {"a": 9.514}, "sites": [["Cs", "8c", 0.25, 0.25, 0.25], ["Ca", "2a", 0, 0, 0], ["Pb", "6b", 0, 0.5, 0.5], ["F", "12d", 0.25, 0, 0.5], ["F", "12e", 0.2391, 0, 0]], "relaxed_in": "r²SCAN", "starting_structure": "a calculated one from the Alexandria database"}, "ground_state": {"method": "r²SCAN", "program": "our DFT code", "energy_above_hull_meV_per_atom": 16, "magnetic_order": "none"}, "notes_on_the_results": {"notes": ["The highest energy at which Cs 5p holds most of the states is −7.33 eV, with no empty range between that and the next filled states."]}, "run_times": {"this_property": ["Our DFT code, r²SCAN single point with density of states, 2 runs (20 atoms, 4×4×4 k-mesh, 9×9×9 k-mesh for the density of states): 22 to 35 s each on 16 vCPUs (Intel Xeon).", "Of these, the runs added for the analysis of the shells (methods run: r²SCAN) used 5.9 vCPU-minutes.", "Of these, the runs added for the analysis of the band edges (methods run: r²SCAN) used 9.3 vCPU-minutes.", "A calculation may also rest on runs that weren't added for it."]}}